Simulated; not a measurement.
{"formula": "C4H7N8NaO3", "space_group": "P-1", "property": "relaxed structure and formation energy", "method": {"name": "r²SCAN+rVV10", "program": "dft", "known_error": "On molecular and organic crystals with hydrogen in our tests, none with a Hubbard U, it put 14 formation energies 0.1 eV per atom below their measured enthalpies, and made volumes 5% too small, on average. Its competing phases and elements may have used any of our builds. Put on one zero, their energies agreed within 0.13 meV per atom in nine of ten, but about one magnetic run in fifty ended in another state."}, "notes": ["The hull is built from a list of measured and predicted phases of these elements, in the same method. Most of those were relaxed by a learned potential and then loosely by DFT, which in a few left the potential's cell as it was.", "The formation energy leaves out zero-point energy, which matters with so much hydrogen, and in our tests those of compounds rich in N–H bonds lay 0.06 to 0.19 eV per atom below their measured enthalpies.", "An organic compound can lie far above the hull and still keep, since its bonds change only over high barriers.", "The groups are judged by their atoms' distances, and leave out bonds to metals.", "A label such as C1 counts that element's sites, in the structure's order.", "The formation energy is relative to bcc Na, graphite, O₂ molecules, N₂ molecules and H₂ molecules.", "Our list of phases has no other structure of this formula, so none was compared.", "The gap in r²SCAN+rVV10 is typically 20 to 30% too narrow, by our tests."], "caution": "Some of these results are doubtful; see the notes after them.", "structure": {"cell": {"a": 6.288, "b": 7.208, "c": 10.419, "alpha": 109.17, "beta": 101.6, "gamma": 94.66}, "sites": [["Na", "2i", 0.0627, 0.1878, 0.438], ["C", "2i", 0.1807, 0.7347, 0.8356], ["C", "2i", 0.1904, 0.9535, 0.8798], ["C", "2i", 0.2152, 0.6046, 0.9089], ["C", "2i", 0.2837, 0.6306, 0.055], ["O", "2i", 0.1288, 0.0288, 0.7886], ["O", "2i", 0.2497, 0.9505, 0.5161], ["O", "2i", 0.3859, 0.2798, 0.3811], ["N", "2i", 0.1106, 0.4353, 0.681], ["N", "2i", 0.1176, 0.6225, 0.6969], ["N", "2i", 0.168, 0.4224, 0.8081], ["N", "2i", 0.2625, 0.0605, 0.0144], ["N", "2i", 0.2888, 0.4797, 0.1035], ["N", "2i", 0.3512, 0.805, 0.1599], ["N", "2i", 0.3607, 0.5642, 0.241], ["N", "2i", 0.398, 0.759, 0.2747], ["H", "2i", 0.1654, 0.2811, 0.8162], ["H", "2i", 0.2648, 0.2114, 0.0447], ["H", "2i", 0.3096, 0.892, 0.4347], ["H", "2i", 0.3091, -0.0032, 0.0881], ["H", "2i", 0.3938, 0.391, 0.3472], ["H", "2i", 0.3689, 0.0471, 0.5878], ["H", "2i", 0.5355, 0.2569, 0.4044]], "relaxed_in": "r²SCAN+rVV10", "before_relaxation": {"source": "a measured one from the Crystallography Open Database", "space_group": "P-1", "cell": {"a": 6.766, "b": 7.285, "c": 10.754, "alpha": 109.07, "beta": 98.93, "gamma": 103.4}, "sites": [["Na", "2i", 0.0471, 0.1997, 0.4398], ["C", "2i", 0.1877, 0.7569, 0.8309], ["C", "2i", 0.2006, 0.9772, 0.8734], ["C", "2i", 0.2168, 0.6327, 0.9024], ["C", "2i", 0.2726, 0.6636, 0.0452], ["O", "2i", 0.1532, 0.045, 0.7847], ["O", "2i", 0.2372, 0.9929, 0.5047], ["O", "2i", 0.3412, 0.3393, 0.372], ["N", "2i", 0.1301, 0.4533, 0.6798], ["N", "2i", 0.1369, 0.641, 0.6957], ["N", "2i", 0.18, 0.4481, 0.804], ["N", "2i", 0.2575, 0.0871, 0.0027], ["N", "2i", 0.2862, 0.5132, 0.0863], ["N", "2i", 0.3155, 0.8394, 0.1483], ["N", "2i", 0.3398, 0.6004, 0.2225], ["N", "2i", 0.3598, 0.7943, 0.259], ["H", "2i", 0.1875, 0.3407, 0.8191], ["H", "2i", 0.2638, 0.2137, 0.0307], ["H", "2i", 0.276, 0.92, 0.4394], ["H", "2i", 0.2888, 0.0332, 0.0604], ["H", "2i", 0.3063, 0.3947, 0.3172], ["H", "2i", 0.3416, 0.0619, 0.5729], ["H", "2i", 0.4736, 0.3835, 0.404]]}}, "values": {"formation_energy_eV_per_atom": -0.4, "energy_above_hull_meV_per_atom": 183, "cohesive_energy_eV_per_atom": 4.54, "band_gap_eV": 3.79, "gap_is_direct": false, "least_direct_gap_eV": 3.9, "density_g_per_cm3": 1.83, "volume_Å3_per_atom": 9.38, "magnetic_order": "none", "covalent_groups_of_non_metals_per_formula_unit": {"C4H3N8O": 1, "H2O": 2}, "dimensions_of_bonding": 1, "is_polar": false, "nearest_neighbours_Å": {"O–H": 0.97, "N–H": 1.02, "C–O": 1.25, "N–N": 1.3, "C–N": 1.32, "Na–O": 2.33}, "neighbours": {"Na": "4 O at 2.33 to 2.41 Å and 2 N at 2.45 and 2.51 Å [NaO₄N₂ octahedron, angles 70 to 102°]", "C1 and C3": "1 N at 1.35 to 1.36 Å and 2 C at 1.40 to 1.48 Å", "C2": "1 O at 1.25 Å, 1 N at 1.32 Å (O–C–N 123°) and 1 C at 1.48 Å", "C4": "2 N at 1.33 and 1.34 Å and 1 C at 1.44 Å", "O1": "1 C at 1.25 Å and 1 Na at 2.36 Å", "O2": "2 H at 0.98 Å (107° apart) and 2 Na at 2.34 and 2.41 Å (Na–O–Na 94°)", "O3": "2 H at 0.97 and 0.98 Å (105° apart) and 1 Na at 2.33 Å", "N1": "2 N at 1.30 and 1.34 Å (108° apart) and 1 Na at 2.51 Å", "N2": "1 N at 1.30 Å, 1 C at 1.36 Å (N–N–C 110°) and 1 Na at 2.45 Å", "N3": "1 H at 1.05 Å, 1 N at 1.34 Å and 1 C at 1.35 Å (N–N–C 111°)", "N4": "2 H at 1.02 and 1.03 Å (120° apart) and 1 C at 1.32 Å", "N5 and N6": "1 N at 1.32 to 1.33 Å and 1 C at 1.33 to 1.34 Å (N–N–C 105°)", "N7 and N8": "2 N at 1.32 to 1.33 Å (109 to 110° apart)", "H1": "1 N at 1.05 Å, facing 1 O at 1.73 Å (N–H···O 167°)", "H2 and H4": "1 N at 1.02 to 1.03 Å, facing 1 N at 1.79 to 1.81 Å (N–H···N 159 to 176°)", "H3, H5 and H6": "1 O at 0.98 Å, facing 1 N at 1.85 to 1.92 Å (O–H···N 166 to 178°)", "H7": "1 O at 0.97 Å, facing 1 O at 2.33 Å (O–H···O 143°)"}, "shortest_distances_of_other_pairs_Å": {"Na–Na": 3.46}, "lowest_mixture_of_other_formulas": [{"formula": "NH4CH2O2N", "space_group": "Ibam", "share_of_atoms": 0.478, "formation_energy_eV_per_atom": -0.731, "structure_is_from": "the Materials Project"}, {"formula": "N2", "space_group": "P4_2/mnm", "share_of_atoms": 0.174, "formation_energy_eV_per_atom": -0.047, "structure_is_from": "the Materials Project"}, {"formula": "NaCON", "space_group": "R-3c", "share_of_atoms": 0.174, "formation_energy_eV_per_atom": -1.156, "structure_is_from": "our own calculations"}, {"formula": "C3H6N6", "space_group": "P2_1/c", "share_of_atoms": 0.109, "formation_energy_eV_per_atom": -0.23}, {"formula": "C", "share_of_atoms": 0.065}], "energy_above_that_mixture_meV_per_atom": 183}, "measured": ["The calculation began from the structure of COD 7226794 (Qin et al., RSC Adv., 2016, doi:10.1039/C6RA22151C).", "Measured: volume 10.25 Å³/atom (298 K, diffraction)."], "notes_on_the_results": {"notes": ["DFT reaches this structure both by itself and after a learned potential has taken the relaxation's first steps. No distortion of lower symmetry was looked for, except any that an order of spins or orbitals brings, so the crystal may be unstable against one.", "The crystal's relaxation moved far from the starting structure.", "Its volume ends 9% smaller and its cell's a ends 7% shorter than in the measured structure from which it began. The calculation leaves out thermal and zero-point expansion.", "Through its 4 O and 2 N, Na shares an edge with 1 Na. That count leaves out C.", "The strongest bonds, judged by their lengths, form chains, and the shortest contact between those is N–H at 1.85 Å. Between atoms other than H it is O–N at 2.82 Å.", "No moments survive from a start with parallel spins.", "The band gap is indirect, from Γ to the zone-boundary point k = (0.5, 0.5, −0.5). The least direct gap lies at a point near k = (0.05, 0.29, −0.14). Here k is in the reciprocal axes of the conventional cell."]}, "run_times": {"relaxation_and_ground_state": ["The learned potential PET-MAD, first guess at the structure, which DFT may not use (46 atoms): 19 s on 4 vCPUs (Intel Xeon).", "r²SCAN+rVV10 single point, 2 runs (46 atoms, 24 k-points, spin-polarised): 10 to 15 s each on 16 vCPUs (AMD EPYC).", "r²SCAN+rVV10 relaxation, 5 runs (46 atoms): from 10 s (24 k-points, 2 steps) to 51 s (24 k-points, 20 steps) on 16 vCPUs (AMD EPYC), summing to 2.2 min.", "r²SCAN+rVV10 single point with band energies, 3 runs (46 atoms, 24 k-points): from 13 s (bands at 30 k-points) to 23 s (bands at 104 k-points) on 16 vCPUs (AMD EPYC), summing to 51 s.", "Together these used 57 vCPU-minutes."]}}